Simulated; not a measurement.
{"formula": "Ni3MnTe8", "space_group": "C2/m", "property": "band gap", "method": {"name": "HSE06, without phonons or spin–orbit coupling", "program": "dft", "known_error": "In our tests HSE06 left no gap in two magnets that are measured to have one of about 1 eV or more."}, "notes": ["The calculation keeps the crystal's symmetry, so it could miss a gap that needs orbitals or charges to order, or atoms to pair.", "The remaining notes are on the crystal's structure and ground state.", "r²SCAN+rVV10 can give a metal moments that are too large, or that the real one lacks, and can choose the wrong order."], "caution": "Some of these results are doubtful; see the notes after them.", "structure": {"cell": {"a": 10.855, "b": 7.759, "c": 8.626, "beta": 128.92}, "sites": [["Ni", "2a", 0, 0, 0], ["Ni", "4f", 0.25, 0.25, 0.5], ["Mn", "2b", 0, 0.5, 0], ["Te", "4i", 0.048, 0, 0.3354], ["Te", "4i", 0.4499, 0, 0.6555], ["Te", "8j", 0.211, 0.2427, 0.1697]], "relaxed_in": "r²SCAN+rVV10", "starting_structure": "a calculated one from the Alexandria database"}, "values": {"band_gap_eV": 0.0}, "ground_state": {"method": "r²SCAN+rVV10", "program": "dft", "energy_above_hull_meV_per_atom": 30, "band_gap_eV": 0.0, "band_gap_with_spin_orbit_eV": 0.0, "magnetic_order": "antiferromagnetic"}, "notes_on_the_results": {"notes": ["The moments change markedly in HSE06: one on Ni is 0.79 μB, against 0.22 μB in r²SCAN+rVV10."]}, "run_times": {"this_property": ["HSE06 single point with band energies, 2 runs (24 atoms, 30 k-points, bands at 15 k-points, spin-polarised): 7.2 to 7.4 min each on 32 vCPUs (AMD EPYC).", "PBEsol+U single point, 6 runs (24 atoms, 6 k-points, spin-polarised): 15 to 29 s each on 4 vCPUs (AMD EPYC), summing to 2.4 min.", "PBEsol+U search for the lowest filling of the orbitals (24 atoms, 6 k-points, spin-polarised, light settings): 62 s on 4 vCPUs (AMD EPYC).", "Together these used 8.0 vCPU-hours."]}}